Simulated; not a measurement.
{"formula": "Mg2ZnS3", "space_group": "Cc", "property": "point defect", "of": {"defect": "F on S's site", "site": ["S", "4a", 0.3795, 0.2439, 0.6211]}, "method": {"name": "r²SCAN supercell at one k-point, searched from several starting structures in PBEsol, corrected for its size, and set against HSE06's band edges", "program": "VASP 6.6.1, with our DFT code for the band edges and the permittivity, and pydefect 0.10.1 for the correction"}, "notes": ["Charges from +1 to −1 were calculated, in a supercell of 48 atoms whose images lie 10.4 Å apart. There, at one mean-value k-point, away from Γ, VASP relaxed 14 defect structures with PBEsol, and then, with r²SCAN, the best at each charge that the defect held. A relaxation stops, often at its first step in the second functional, once it is predicted to gain under 4 meV more in the first or 8 meV in the second, and that gain is counted. One that runs out of steps may have up to 50 meV left. The size correction (after Kumagai and Oba) uses a static permittivity of 7.0. Of three sites it is on the one that is lowest at a charge of +1, by 0.00 and 0.06 eV in PBEsol. Its other charges were started only there, and on another site its levels may differ.", "The remaining notes are on the crystal's structure and ground state.", "The gap in r²SCAN is typically 20 to 30% too narrow, by our tests."], "caution": "Some of these results are doubtful; see the notes after them.", "values": {"host_band_gap_eV": 4.1, "stable_charges": [1, 0, -1], "transition_levels": [{"charges": "+1/0", "above_valence_band_eV": 3.27, "below_conduction_band_eV": 0.83}, {"charges": "0/-1", "above_valence_band_eV": 3.28, "below_conduction_band_eV": 0.82}], "formation_energy_with_fermi_level_at_valence_band_top_eV": {"+1": -1.0, "0": 2.27, "-1": 5.55}, "formation_energy_with_fermi_level_in_mid_gap_eV": 1.05, "growth_for_these_energies": {"favours_the_defect": "most", "chemical_potentials_from_elements_at_0_K_eV": {"F": -5.06, "S": -1.96}, "in_equilibrium_with": ["the phases into which the crystal would decompose, in its place", "elemental Zn", "solid MgS from the Materials Project", "solid ZnS from the Materials Project", "solid MgF₂ from the Materials Project"]}, "unpaired_electrons": {"+1": 0, "0": 1, "-1": 0}, "capture_of_a_carrier": {"charge_before": 0, "captures": "hole", "zero_phonon_line_eV": 3.27, "relaxation_energy_eV": 1.19, "mean_phonon_energy_meV": 28, "huang_rhys_factor": 43.3, "classical_barrier_to_nonradiative_capture_eV": 0.9, "emission_peak_if_radiative_eV": 2.08, "emission_width_at_300_K_eV": 0.61}}, "structure": {"cell": {"a": 6.821, "b": 11.833, "c": 6.811, "beta": 109.32}, "sites": [["Mg", "4a", 0, 0.0836, 0], ["Mg", "4a", 0.001, 0.2529, 0.5003], ["Zn", "4a", 0.0017, 0.4187, 0.0016], ["S", "4a", 0.3662, 0.4156, 0.1202], ["S", "4a", 0.3795, 0.2439, 0.6211], ["S", "4a", 0.3816, 0.0777, 0.1346]], "relaxed_in": "r²SCAN", "starting_structure": "a calculated one from the Alexandria database"}, "ground_state": {"method": "r²SCAN", "program": "our DFT code", "energy_above_hull_meV_per_atom": 31, "magnetic_order": "none"}, "notes_on_the_results": {"notes": ["Aligned by the mean electrostatic potential, HSE06's valence-band top lies 0.46 eV below r²SCAN's, and its conduction-band bottom 0.05 eV above r²SCAN's, whose gap is 3.59 eV with the supercell's settings. Unless it is said below, a deep level stays put while those edges move, so its depth changes by that edge's shift.", "At a charge of +1, it has 3 Mg at 2.11 Å, where S had 1 Zn at 2.35 Å and 3 Mg at 2.44 Å (of which 1 Zn is now 3.63 Å away), and lies 0.6 Å off the site. At a charge of 0, with one unpaired electron and 44% of the atoms' spin on one Zn, it has 3 Mg at 2.06 Å, where S had 1 Zn at 2.35 Å and 3 Mg at 2.44 Å (of which 1 Zn is now 3.18 Å away), and lies 0.9 Å off the site. At a charge of −1, it has 3 Mg at 1.98 to 2.11 Å, where S had 1 Zn at 2.35 Å and 3 Mg at 2.44 Å (of which 1 Zn is now 3.07 Å away), and lies 1.2 Å off the site.", "These energies put the crystal 31 meV per atom above its competing phases of other formulas, so it is taken as level with them, which narrows the chemical potentials' range or fixes them.", "At a charge of 0 the defect can capture a hole from the valence-band top, which frees 3.27 eV. The atoms then move, by 5.8 amu^½ Å in mass-weighted distance, and give 1.19 eV to phonons, so the emission peaks at 2.08 eV. Of that relaxation, 0.19 eV is the correction for the cell's size, mostly for the ions' polarisation beyond it. The motion and its forces are only those within the cell. By the forces that set off that motion, the phonons' mean energy is 28 meV, and so the Huang–Rhys factor is 43. That makes the band 0.43 eV wide at half its height in the cold, and 0.61 eV at 300 K. The two states' parabolas cross 0.90 eV up, which is the classical barrier to capture without light. Any error in HSE06's gap passes into these energies. Stiff modes rule the phonons' mean energy, so the Huang–Rhys factor is a lower bound. In our tests in GaN, this method's emission peaks were 0.15 to 0.9 eV too low.", "F₂ is taken as no richer than at 1000 K and 1 bar, and all else is at 0 K. With the Fermi level less than 1.00 eV above the valence-band top its energy is below zero, so it would form until it had pushed the Fermi level back.", "The charge 0 is stable by only 0.01 eV, which is within this method's error, so it may not be stable at all. Only the nearest neighbours are listed, so longer bonds may be left out. HSE06 often makes so wide a gap too narrow, by a few tenths of an eV or, in the widest, by over 2 eV, so levels may lie further from one edge or both than is given, and one just inside the true gap may be missed. The edges' error also passes into the formation energies of charged states, and of those with a shallow or localised carrier."], "on_the_method": {"known_error": "Twenty donors' levels were 0.15 eV from measured ones on average, but the seven deeper than 0.1 eV were 0.4 off and the worst 1.4; formation energies were 0.5 eV off for Schottky and Frenkel pairs, nearly all in halides, and a like calculation of neutral oxygen vacancies was 0.8 eV off."}}, "run_times": {"this_property": ["Our DFT code, r²SCAN single point (12 atoms, 36 k-points): 10 s on 4 vCPUs (Intel Xeon Platinum 8488C).", "Our DFT code, HSE06 single point with band energies (12 atoms, 3×3×3 k-mesh, bands at 2 k-points): 57 s on 16 vCPUs (AMD EPYC).", "Our DFT code, r²SCAN single point with band energies (12 atoms, 80 k-points, bands at 4 k-points): 16 s on 4 vCPUs (Intel Xeon 6975P-C).", "Our DFT code, r²SCAN DFPT Γ-point phonons, permittivity and Born charges with their ground state (12 atoms, 36 k-points, further k-points of its own for the field's response): 44 s on 16 vCPUs (AMD EPYC).", "pydefect, finite-size charge corrections, 15 runs: 2 to 4 s each on 4 vCPUs (AMD EPYC), summing to 36 s.", "Its runs, timed or not, include those on the perfect crystal, and any on an element, but not those behind its hull of competing phases."]}}